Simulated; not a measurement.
{"material": "amorphous SiO₂/largely crystalline HfO₂ with an oxide layer of 75% Be and 25% Y", "family": "dipole layers between amorphous silica and largely crystalline hafnia", "design": {"dopant": "Be", "codopant": "Y", "share": 25}, "added_cations_1e14_per_cm2": {"Be": 5.44, "Y": 1.81}, "method": "Learned potentials made this structure. NEP89 quenched the two films, and PET-MAD relaxed them, and then, with every mass set to 25 u, melted the middle of the stack at 5000 K, held it at 3200 K for 4.5 ps, cooled it to 1400 K in 9 ps and then to 100 K, and relaxed it. r²SCAN at 500 eV (PAW, Γ point, dipole correction) then relaxed it for up to 12 steps, towards 0.12 eV/Å. Atoms tagged 0 stayed where the potentials put them, and those tagged 2 moved as one body. The undoped stacks' and crystalline oxides' values were calculated beforehand in the DFT code, with the same PAW files. A threshold shift is the vacuum step of a blank, which is the same stack with a layer of HfO₂, less this stack's.", "check_against_measurements": "This method missed its check: for six elements, differences between mean shifts were 0.32 V off, where 0.25 was allowed and predicting no change gives 0.44. That supports a large change's direction, and not its size. The other quantities are unchecked. No measured shift was compared for Be. Measured with Y alone, in other stacks: −0.14 V for 0.1 nm of its oxide, and −0.22 V for 0.7 nm (Zheng et al., IEEE Transactions on Electron Devices, 2022).", "limits": "There is no silicon channel, gate metal or fixed charge, and the layer was put at the interface by hand. The potentials have no explicit long-range electrostatics. PET-MAD's energies favour large dipoles more than r²SCAN's do, so it probably exaggerates differences between layers. The slab's free faces can set its gap. The melt's height is fixed by an assumed volume for each oxide, which the added thickness mostly repeats.", "note": "This is one small glass. Its step scatters from glass to glass by 0.6 to 1.2 V, depending on the layer, so only the mean of many is a prediction. A state's shares are as the DFT code divides it among the atoms, and another division would give other shares.", "zero_of_the_shifts": "The blank only adds HfO₂ to HfO₂, which should shift nothing, yet its vacuum step lies 0.26 ± 0.05 V from that of the stack with no layer, for an unknown cause. So the zero of these shifts is unsure by about that much, and those from the blank were mostly more negative than the measured ones. This layer's mean shift is negative from the blank and positive from the stack with no layer, so the calculation doesn't show which way it moves a threshold.", "threshold_shift_of_all_cells_V": {"mean": -0.084, "standard_error": 0.073, "cells": 128, "mean_from_the_stack_with_no_layer": 0.18}, "r2SCAN": {"vacuum_step_hafnia_less_silica_eV": -1.697, "slab_gap_eV": 4.14, "highest_filled_state_shares": {"O": 0.93, "Si": 0.0, "Hf": 0.04, "Be": 0.02, "Y": 0.0}, "lowest_empty_state_shares": {"O": 0.41, "Si": 0.0, "Hf": 0.57, "Be": 0.0, "Y": 0.02}, "threshold_shift_V": 0.079, "largest_force_left_eV_per_angstrom": 0.07, "dopants": {"Be": {"effective_coordination_number": 3.41, "oxygen_bond_angstrom": 1.596, "share_of_its_oxygens_on_Si": 0.63, "share_of_its_oxygens_on_Hf": 0.63}, "Y": {"effective_coordination_number": 4.37, "oxygen_bond_angstrom": 2.231, "share_of_its_oxygens_on_Si": 0.4, "share_of_its_oxygens_on_Hf": 0.6}}, "Si_O_Si_bridges": 38, "oxygens_on_one_Si": 20, "O_O_bonds": 0}, "structure_from_the_learned_potentials": {"cell_angstrom": [10.5, 10.5, 28.0], "elements": "O O O O O O Si Si O Si Si O Si Si O O O Si O O O O O Si O Si O O O O O O Si O O Si Si Si O Si O O O O Si O O O Si O O Si Si Si O Si O O O Si O Si O O O Si O O O Si O O O Hf O Hf O O Hf O O O O O Hf Hf O O O O O O Hf O Hf O O O O Hf O O O O O O Hf Hf Hf Hf O O Hf O O O Hf Hf O O O Hf O O O Hf Hf Hf O Hf O O O Hf Hf O O Hf O O O O O Hf Be O Y O Be O Be O Be O O O Be O Y Be O", "tags": "01001011010111000000111110000110010111011001010100001110001000111111111121122112221212221211211211112221111212112222212221212222212112111211211111111111111111111", "positions_angstrom": [[6.141, 8.973, 7.475], [1.679, 2.963, 10.518], [9.391, 1.949, 9.235], [10.166, 5.298, 6.429], [0.951, 7.636, 9.982], [6.963, 2.756, 8.587], [8.37, 3.208, 9.337], [10.378, 9.129, 17.96], [1.742, 6.793, 5.657], [4.644, 8.954, 10.688], [8.683, 5.002, 7.035], [8.697, 0.474, 11.319], [3.082, 6.137, 13.301], [4.388, 0.948, 15.347], [5.403, 3.307, 6.629], [3.148, 7.397, 7.834], [1.824, 9.548, 8.158], [3.17, 6.574, 6.429], [3.683, 3.306, 8.607], [4.172, 9.455, 9.224], [5.851, 9.735, 11.364], [2.21, 5.701, 14.601], [0.571, 1.447, 14.837], [3.088, 3.562, 10.113], [4.895, 7.357, 10.443], [0.199, 6.823, 6.179], [8.494, 9.266, 6.751], [4.538, 7.1, 5.7], [6.724, 8.22, 5.18], [4.115, 3.019, 11.29], [3.414, 9.156, 11.806], [7.877, 6.436, 6.813], [0.592, 8.653, 8.745], [3.325, 5.206, 10.183], [10.077, 9.801, 9.228], [9.016, 0.408, 9.755], [0.665, 0.195, 13.708], [9.459, 4.29, 11.897], [7.638, 0.006, 8.989], [0.675, 6.861, 11.374], [4.558, 0.304, 16.867], [3.407, 5.007, 6.68], [8.854, 4.558, 8.608], [1.078, 0.845, 12.333], [5.357, 8.448, 6.118], [2.117, 6.45, 12.088], [4.016, 9.436, 6.46], [7.465, 7.554, 16.706], [8.147, 7.855, 5.969], [7.968, 3.675, 6.349], [6.979, 1.038, 6.642], [7.304, 10.127, 7.462], [5.104, 4.001, 12.108], [4.836, 5.819, 9.999], [10.443, 4.615, 15.39], [4.506, 4.257, 7.596], [0.11, 7.644, 7.581], [5.345, 5.358, 8.51], [0.038, 7.314, 15.025], [3.329, 9.028, 7.908], [9.567, 7.525, 5.201], [6.842, 2.643, 6.977], [8.357, 3.635, 10.909], [1.766, 9.363, 13.92], [4.264, 5.039, 13.162], [0.839, 5.97, 15.42], [5.8, 5.039, 11.071], [5.034, 5.424, 16.995], [10.293, 5.482, 11.21], [3.321, 9.121, 13.399], [9.925, 9.685, 14.026], [3.818, 7.566, 13.837], [10.262, 3.553, 22.819], [3.189, 9.366, 17.603], [0.084, 5.187, 19.207], [10.26, 10.244, 21.293], [5.011, 9.125, 21.006], [6.608, 5.327, 19.029], [4.904, 6.782, 18.689], [5.01, 6.403, 20.807], [5.011, 3.874, 20.997], [6.759, 3.554, 22.816], [1.816, 0.479, 17.054], [8.51, 9.129, 21.0], [8.383, 1.241, 18.433], [6.76, 4.992, 21.287], [10.263, 6.36, 22.758], [10.258, 1.11, 22.77], [10.225, 2.425, 18.748], [1.51, 9.124, 21.002], [8.873, 2.924, 16.602], [3.178, 5.269, 18.978], [1.51, 7.651, 22.39], [3.178, 7.848, 19.074], [9.6, 2.936, 14.549], [8.512, 3.879, 21.004], [7.519, 6.888, 14.231], [3.364, 2.544, 18.88], [3.35, 0.046, 19.186], [8.494, 8.475, 15.214], [5.018, 1.153, 20.809], [8.511, 6.406, 20.804], [3.258, 8.8, 22.821], [6.773, 0.128, 19.219], [7.041, 2.679, 18.803], [9.967, 7.764, 18.795], [10.27, 4.1, 17.542], [1.511, 2.405, 22.395], [8.046, 6.901, 18.654], [5.01, 7.653, 22.393], [4.496, 8.001, 16.917], [1.594, 3.044, 17.055], [10.263, 4.99, 21.287], [3.261, 6.357, 22.762], [1.515, 6.401, 20.804], [10.259, 8.801, 22.817], [3.26, 10.238, 21.292], [1.569, 1.541, 18.738], [6.76, 6.36, 22.761], [6.761, 8.802, 22.819], [8.512, 1.158, 20.809], [5.272, 1.354, 18.617], [1.512, 3.872, 21.0], [7.232, 9.84, 14.558], [3.262, 3.551, 22.817], [3.262, 4.99, 21.288], [8.51, 7.656, 22.389], [5.012, 2.406, 22.391], [3.263, 1.109, 22.762], [6.908, 4.094, 17.305], [1.507, 1.151, 20.812], [6.45, 7.898, 19.1], [3.189, 2.004, 15.336], [6.761, 10.244, 21.294], [3.462, 3.93, 17.453], [9.389, 9.491, 16.792], [6.875, 4.373, 15.15], [8.511, 2.406, 22.396], [6.139, 3.059, 12.861], [10.379, 10.376, 19.031], [6.765, 1.111, 22.77], [7.338, 0.847, 16.865], [4.157, 10.158, 14.314], [1.441, 6.751, 18.797], [6.59, 2.918, 14.336], [8.593, 5.3, 17.473], [7.011, 0.535, 12.557], [10.44, 3.123, 12.543], [1.798, 1.692, 15.972], [10.442, 7.79, 12.411], [7.73, 5.37, 14.204], [7.997, 1.884, 14.256], [7.16, 0.765, 15.359], [5.163, 2.92, 17.207], [5.784, 1.567, 14.863], [1.327, 8.504, 17.504], [0.311, 8.334, 13.747], [8.724, 4.588, 13.332], [5.658, 6.899, 15.439], [0.995, 2.244, 11.686], [1.323, 5.796, 16.988]]}, "structure_after_r2SCAN": {"cell_angstrom": [10.5, 10.5, 28.0], "elements": "O O O O O O Si Si O Si Si O Si Si O O O Si O O O O O Si O Si O O O O O O Si O O Si Si Si O Si O O O O Si O O O Si O O Si Si Si O Si O O O Si O Si O O O Si O O O Si O O O Hf O Hf O O Hf O O O O O Hf Hf O O O O O O Hf O Hf O O O O Hf O O O O O O Hf Hf Hf Hf O O Hf O O O Hf Hf O O O Hf O O O Hf Hf Hf O Hf O O O Hf Hf O O Hf O O O O O Hf Be O Y O Be O Be O Be O O O Be O Y Be O", "tags": "01001011010111000000111110000110010111011001010100001110001000111111111121122112221212221211211211112221111212112222212221212222212112111211211111111111111111111", "positions_angstrom": [[6.141, 8.973, 7.475], [1.675, 2.97, 10.474], [9.391, 1.949, 9.235], [10.166, 5.298, 6.429], [0.979, 7.644, 9.967], [6.963, 2.756, 8.587], [8.37, 3.205, 9.329], [10.402, 9.19, 17.846], [1.742, 6.793, 5.657], [4.651, 8.955, 10.675], [8.683, 5.002, 7.035], [8.712, 0.478, 11.312], [3.121, 6.156, 13.252], [4.408, 0.993, 15.238], [5.403, 3.307, 6.629], [3.148, 7.397, 7.834], [1.824, 9.548, 8.158], [3.17, 6.574, 6.429], [3.683, 3.306, 8.607], [4.172, 9.455, 9.224], [5.846, 9.742, 11.356], [2.255, 5.71, 14.547], [0.591, 1.473, 14.758], [3.087, 3.573, 10.102], [4.912, 7.36, 10.451], [0.199, 6.823, 6.179], [8.494, 9.266, 6.751], [4.538, 7.1, 5.7], [6.724, 8.22, 5.18], [4.102, 3.038, 11.293], [3.402, 9.162, 11.759], [7.877, 6.436, 6.813], [0.592, 8.653, 8.745], [3.336, 5.214, 10.174], [10.077, 9.801, 9.228], [9.02, 0.409, 9.747], [0.69, 0.219, 13.639], [9.493, 4.296, 11.849], [7.638, 0.006, 8.989], [0.705, 6.859, 11.347], [4.573, 0.369, 16.759], [3.407, 5.007, 6.68], [8.854, 4.558, 8.608], [1.125, 0.846, 12.262], [5.357, 8.448, 6.118], [2.154, 6.453, 12.043], [4.016, 9.436, 6.46], [7.493, 7.593, 16.611], [8.147, 7.855, 5.969], [7.968, 3.675, 6.349], [6.979, 1.038, 6.642], [7.304, 10.127, 7.462], [5.125, 4.015, 12.073], [4.843, 5.83, 9.989], [10.469, 4.658, 15.314], [4.506, 4.257, 7.596], [0.11, 7.644, 7.581], [5.345, 5.358, 8.51], [0.092, 7.353, 14.978], [3.329, 9.028, 7.908], [9.567, 7.525, 5.201], [6.842, 2.643, 6.977], [8.365, 3.64, 10.894], [1.79, 9.385, 13.884], [4.317, 5.07, 13.134], [0.879, 5.998, 15.347], [5.82, 5.042, 11.037], [5.069, 5.486, 16.884], [10.333, 5.481, 11.161], [3.337, 9.142, 13.347], [9.952, 9.708, 13.948], [3.84, 7.592, 13.785], [10.294, 3.628, 22.703], [3.217, 9.424, 17.493], [0.111, 5.27, 19.102], [10.292, 10.319, 21.178], [5.043, 9.2, 20.891], [6.634, 5.398, 18.917], [4.942, 6.855, 18.577], [5.042, 6.478, 20.692], [5.043, 3.949, 20.882], [6.791, 3.629, 22.701], [1.858, 0.537, 16.936], [8.542, 9.204, 20.885], [8.43, 1.31, 18.319], [6.792, 5.067, 21.172], [10.295, 6.435, 22.643], [10.29, 1.185, 22.655], [10.279, 2.494, 18.672], [1.542, 9.199, 20.886], [8.929, 2.938, 16.537], [3.219, 5.341, 18.878], [1.542, 7.726, 22.275], [3.215, 7.924, 18.964], [9.623, 2.962, 14.497], [8.544, 3.954, 20.889], [7.559, 6.912, 14.147], [3.405, 2.617, 18.778], [3.364, 0.111, 19.071], [8.513, 8.518, 15.111], [5.05, 1.228, 20.694], [8.543, 6.481, 20.689], [3.29, 8.875, 22.705], [6.817, 0.197, 19.112], [7.084, 2.748, 18.704], [9.994, 7.835, 18.692], [10.311, 4.153, 17.466], [1.543, 2.48, 22.28], [8.082, 6.96, 18.542], [5.042, 7.728, 22.278], [4.539, 8.065, 16.81], [1.637, 3.096, 16.944], [10.295, 5.065, 21.172], [3.293, 6.432, 22.647], [1.547, 6.476, 20.689], [10.291, 8.876, 22.702], [3.292, 10.313, 21.177], [1.621, 1.6, 18.623], [6.792, 6.435, 22.646], [6.793, 8.877, 22.704], [8.544, 1.233, 20.694], [5.328, 1.415, 18.488], [1.544, 3.947, 20.885], [7.244, 9.881, 14.499], [3.294, 3.626, 22.702], [3.294, 5.065, 21.172], [8.542, 7.731, 22.274], [5.044, 2.481, 22.276], [3.295, 1.184, 22.646], [6.934, 4.148, 17.212], [1.539, 1.226, 20.697], [6.494, 7.96, 19.001], [3.209, 2.043, 15.192], [6.793, 10.319, 21.179], [3.494, 3.994, 17.357], [9.396, 9.551, 16.689], [6.916, 4.39, 15.059], [8.543, 2.481, 22.28], [6.182, 3.073, 12.786], [10.416, 10.442, 18.909], [6.797, 1.186, 22.654], [7.307, 0.933, 16.788], [4.19, 10.183, 14.232], [1.479, 6.829, 18.693], [6.639, 2.942, 14.257], [8.625, 5.335, 17.374], [6.996, 0.588, 12.494], [10.465, 3.123, 12.488], [1.835, 1.745, 15.865], [10.478, 7.776, 12.395], [7.759, 5.394, 14.124], [8.027, 1.915, 14.191], [7.174, 0.812, 15.286], [5.191, 2.983, 17.096], [5.806, 1.605, 14.764], [1.353, 8.569, 17.398], [0.351, 8.36, 13.71], [8.771, 4.616, 13.281], [5.681, 6.956, 15.334], [1.003, 2.246, 11.635], [1.374, 5.839, 16.906]]}, "run_times": ["melt and quench of 2 cells with the learned potential PET-MAD, 64 runs (161 atoms): 2,073 to 7,025 s each on 4 vCPUs (AMD EPYC, Intel Xeon).", "r²SCAN relaxation, 128 runs (161 atoms): 112 to 794 s each on 16 vCPUs (AMD EPYC, Intel Xeon).", "HSE06 single point, 4 runs (161 atoms): 350 to 705 s each on 16 vCPUs (AMD EPYC, Intel Xeon)."]}